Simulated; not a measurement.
{"material": "A free film of wurtzite (P6₃mc) ZnO with (0001) faces, 6 layers of cations thick, at its crystal's own lattice, bare", "series": ["A free film of a compound in the phase wurtzite (P6₃mc) with (0001) faces, 6 layers of cations thick, at its crystal's own lattice, bare. What changes is the compound.", "A free film of wurtzite (P6₃mc) ZnO with (0001) faces, at its crystal's own lattice, bare. What changes is the thickness.", "A free film of ZnO, about 1.5 nm thick, at its crystal's own lattice, bare. What changes is the phase and its face."], "method": "Plane-wave PAW DFT in VASP 6.6.1, with static nuclei and a 600 eV cutoff, on a neutral periodic film of Zn6O6 with 14 Å of vacuum and a dipole correction. It was cut from the crystal's r²SCAN+rVV10 structure (indexed on a cell of 3.231, 3.231 and 5.200 Å at 90.0°, 90.0° and 120.0°), with a face of 3.231 × 3.231 Å at 60.0°. Energies are on a 3×6 k-mesh that is shifted off Γ. There is no vibrational energy, substrate or electrode. The learned potential PET-MAD, with an electrostatic term of ours, relaxed 164 arrangements of a face on 1 cut between the layers of cations, with the inside held, and then 32 whole films. It also relaxed 1 start made from the forms that like films take at another thickness or strain, in a smaller cell or in a like compound. This film comes from such a start. With steps from PET-MAD, r²SCAN+rVV10 relaxed 4 structures, and this is the lowest that keeps the phase. The others ended +0.00, -0.16 and -0.16 eV from it. One that only DFT keeps may have little or no barrier against leaving its phase. No larger cell was searched, and no other phase unless this film or a like one fell into it. Every atom was free, with no symmetry. The other functionals' values are single points on that structure and on its crystal's. By our own marks, a film keeps its phase if at most a twentieth of its middle layers' bonds break, as few are new, and as vectors they lie within 0.28 Å of the crystal's on average. A bond that moves by over 1.2 Å counts as broken.", "known_errors": ["r²SCAN+rVV10's bare surface energies, as means over Wulff shapes, against 17 measured on oxides, nearly all by calorimetry on powders: 28% off on average (our mark is 25%), and 7 are too large in size; the changes between them are 79% off (mark 50%), and 37 of 49 go the right way. This missed our marks. The measurements disagree too: monoclinic ZrO2 has 3.45 J/m² by its heat of solution (Radha et al., 2009), and 1.93 by that of adsorbing water (Drazin and Castro, 2015).", "r²SCAN+rVV10's shifts of the outer atoms, against 18 from diffraction on TiO2, Al2O3, MgO and ZnO: 64% off on average (our mark is 40%), and 12 are too large in size; 16 of 18 have the right sign. This missed our marks.", "The crystals' ionisation energies in HSE06, one-shot or self-consistent, against 9 from photoemission on oxides and GaN: 7% off on average (our mark is 10%), and 3 are too large in size; the changes between them are 71% off (mark 50%), and 24 of 27 go the right way. This missed our marks.", "A search with twice the effort, from another seed, found a lower form, by over 0.02 J/m², in 0 of 40 bare films that keep their phase. The largest gain was 0.00 J/m², or 0% of their mean surface energy.", "The records give the forms so found, but a film with no such start may have missed as much.", "In PBEsol, Quantum ESPRESSO's energies for each area differ from VASP's by 1.1% on average, in 82 of our bare films.", "On average over the 27 of our bare ZnO films that had both, one-shot HSE06 differs from self-consistent HSE06 by 0.4% in the energy for each area, +0.32 eV (+5.0%) in the ionisation energy and +0.09 eV (+3.4%) in the gap."], "doubts": ["Some of these results are doubtful; see the notes after them."], "thickness_at_the_crystal's_density_nm": 1.56, "r²SCAN+rVV10_phase": "Of the 12 bonds that its middle has as cut, it has broken 0, and it has made 0 new. As vectors they lie 0.25 Å from the crystal's. The coordination there is 3.6. So it keeps its phase. It is only metastable, as another film that was found lies 0.16 eV a cell (27 meV per cation) lower in r²SCAN+rVV10, at the same lattice. Of the 12 bonds that that one's middle has as cut, it has broken 0, and it has made 0 new. As vectors they lie 0.58 Å from the crystal's. The coordination there is 3.2. So it has left its phase, as it was cut. Of the compound's crystals that we calculated, each turned and strained to fit, the nearest to its middle is layered hexagonal (P6₃/mmc), with the atoms a root-mean-square 0.00 Å off, and the next is wurtzite (P6₃mc), at 0.31 Å.", "energies": {"about": "The film's energy over that of its crystal, for the area of its two faces, so it's their mean.", "excess_energy_J_per_m2": {"r²SCAN+rVV10": 1.992, "r²SCAN": 1.851, "PBEsol": 1.656, "LDA": 1.663, "spread_as_percent_of_the_main_value": 17}, "the_compound's_usual_phase": "wurtzite (P6₃mc)", "the_film's_energy_over_that_phase's_crystal_meV_per_cation": {"r²SCAN+rVV10": 374.6, "r²SCAN": 348.1, "PBEsol": 311.4, "LDA": 312.7}}, "r²SCAN+rVV10_stress": {"about": "The film's stress beyond its crystal's, as the mean of its two faces. It's positive where a face would shrink, and x is along the cell's first axis.", "excess_stress_N_per_m": {"xx": -7.36, "yy": -7.33, "xy": 0.01}}, "r²SCAN+rVV10_polarisation": {"the_crystal's_bound_charge_by_formal_charges": "0.48 e on each face of the cell (85 μC/cm²), positive on the top", "cations'_mean_shift_against_the_anions_along_x_y_and_the_normal_A": {"in_the_crystal": [0.0, 0.0, 0.624], "in_the_film's_middle": [0.0, 0.0, 0.355]}, "about_that_shift": "The film's is the crystal's, plus the mean change in each middle cation's offset from the centre of the 5 anions that are its nearest in the unstrained crystal.", "that_shift_in_the_middle_along_the_crystal's_as_percent_of_it": 57}, "levels_eV": {"the_top's_vacuum_over_the_bottom's": {"r²SCAN+rVV10": -3.8, "r²SCAN": -3.9, "PBEsol": -3.75, "LDA": -3.82}, "a_triplet's_energy_over_this_state_in_r²SCAN+rVV10": "about 3.2. "}, "r²SCAN+rVV10_structure": {"about": "Coordinations are Hoppe's effective ones, with their weighted bond lengths. An anion's charge is Bader's, with its hydrogens'. A face's anions are those down to 1.2 Å under its outer layer of cations.", "space_group_within_0.05_A": "P3m1", "its_cut_leaves_two_like_faces": false, "the_crystal": {"coordination": 4.0, "bond_A": 1.969, "bader_charge_e": 1.27, "anions": ["2 O on 4 cations at 1.97 Å, -1.27 e"]}, "layers_of_cations_from_the_top": {"coordination": [3.0, 3.5, 3.6, 3.7, 3.7, 3.5], "bond_A": [1.879, 1.922, 1.925, 1.927, 1.925, 1.904], "bader_charge_e": [1.16, 1.25, 1.27, 1.27, 1.28, 1.33]}, "spacings_between_them_A": [2.439, 2.508, 2.496, 2.507, 2.52], "their_changes_from_the_crystal's_percent": [-6.2, -3.5, -4.0, -3.6, -3.1], "each_face's_anions_and_any_foreign_ones_inside": {"top": ["1 O on 4 cations at 1.96 Å, -1.28 e"], "bottom": ["1 O on 3 cations at 1.88 Å, -1.19 e"]}, "cell_A": [[3.231, 0.0, 0.0], [1.615, 2.798, 0.0], [0.0, 0.0, 26.7]], "fractional_positions": {"Zn": "0.6641 0.6624 0.7378; 0.3317 0.3289 0.6465; 0.6663 0.6627 0.5525; 0.3338 0.3303 0.4591; 0.6682 0.6634 0.3652; 0.3352 0.3301 0.2708", "O": "0.3309 0.3290 0.7293; 0.6650 0.6622 0.6334; 0.3330 0.3294 0.5393; 0.6671 0.6636 0.4455; 0.3348 0.3301 0.3521; 0.6683 0.6635 0.2622"}}, "notes_on_the_results": {"doubts": ["The relaxation of the film didn't fully settle, and a force of 0.03 eV/Å is left.", "The gap of the film is closed in r²SCAN+rVV10, so electrons may have moved between its faces or into empty states. Its k-mesh is then too coarse, so its energies and the vacuum's step are unsure, and no band edge is given.", "By formal charges, the crystal's polarisation and any moved ions leave over 11 μC/cm² on each face. So its energy and stress include those of the field and the changed polarisation throughout it, and aren't its faces' own.", "Any faces with which it leaves its phase are passed over, so its faces needn't be those that it has at other thicknesses.", "No barrier towards the lower film was calculated, so this one may only rest on a shoulder on the way there."]}, "run_times": ["a crystal's r²SCAN+rVV10 relaxation in VASP, with steps from PET-MAD, 4 runs (2 to 4 atoms): 198 to 322 s each on 8 vCPUs (AMD EPYC).", "a search of the faces with the learned potential PET-MAD, 2 runs (12 atoms): 183 to 314 s each on 16 vCPUs (Intel Xeon).", "a film's r²SCAN+rVV10 relaxation in VASP, with steps from PET-MAD, 10 runs (12 atoms): 324 to 2,549 s each on 8 vCPUs (AMD EPYC, Intel Xeon).", "relaxations with the learned potential PET-MAD (12 atoms): 30 s on 8 vCPUs (AMD EPYC).", "a film's single points in VASP, in r²SCAN+rVV10, r²SCAN, PBEsol and the LDA, with Bader's charges by critic2 (12 atoms): 905 s on 8 vCPUs (AMD EPYC).", "a film's r²SCAN+rVV10 single point in VASP, as a triplet (12 atoms): 965 s on 8 vCPUs (AMD EPYC).", "a crystal's single points in VASP, in r²SCAN+rVV10, r²SCAN, PBEsol and the LDA, with Bader's charges by critic2, 2 runs (4 atoms): 164 to 258 s each on 8 vCPUs (AMD EPYC).", "a crystal's r²SCAN+rVV10 relaxation in VASP, with steps from PET-MAD (8 atoms): 727 s on 16 vCPUs (AMD EPYC).", "a crystal's one-shot HSE06 single point in VASP, after one in r²SCAN+rVV10, 2 runs (4 atoms): 316 to 370 s each on 8 vCPUs (AMD EPYC)."]}